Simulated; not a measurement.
{"formula": "NaSrCrH6", "space_group": "F-43m", "property": "orbital make-up of the electronic states", "method": {"name": "r²SCAN, with Löwdin's projections of the states", "program": "our DFT code", "known_error": "In our tests on 61 crystals, our DFT code and VASP agreed within 0.05 eV on a centre and 1 point on a share nine times in ten, but another choice of orbitals often changes a share by 10 to 60% of itself, and typically moves a centre by 0.1 eV, or by 0.3 for an early metal's d and 0.7 for a metal's p."}, "notes": ["Our DFT code projects the states on free atoms' orbitals, made orthogonal by Löwdin's method, and our own script averages over energy, so counts and shares are approximate.", "A shell's centre is the mean energy of the middle 80% of its filled states, over all its element's atoms, and its marks are the means around their 10% and 90% points. Its count includes its share of the bonds, so a formally empty shell has one too.", "Energies are from the valence-band top, and states are counted down to −12 eV, or −17 for Cr 3d. A shell may have gaps between its marks, so its centre is a mean and needn't be a level. Weight in a distant band can pull a mark far out, and the centre too.", "The shares of the highest filled and the lowest empty state are means over any states that are degenerate with them. Those within 0.3 eV can differ, since a flatter band nearby can outweigh that state.", "The rest of the states lies in shells that aren't named, such as most elements' outer s, or in no orbital, as between the atoms. Most metals' empty p shells aren't projected on, so their neighbours' counts and shares take in part of that weight.", "The empty d shell of Sr is projected on for the shares, and not for the counts.", "The d shell of Sr is wide enough to take in part of the neighbours' states, so its weight in the filled states can be too high.", "The remaining notes are on the crystal's structure and ground state.", "r²SCAN can choose the wrong magnetic order, or give one to a crystal that really has none."], "caution": "The crystal's structure or ground state is in some doubt; see the notes after the results.", "values": {"filled_shells": {"Cr 3d": {"electrons_per_atom": 4.9, "centre_eV": -0.68, "lower_mark_eV": -2.2, "upper_mark_eV": 0.0}, "H 1s": {"electrons_per_atom": 1.4, "centre_eV": -1.67, "lower_mark_eV": -3.7, "upper_mark_eV": -0.8}}, "shares_within_0.3_eV_of_the_valence_band_top_percent": {"Cr 3d": 97, "H 1s": 1, "Sr 4d": 1, "the rest": 1}, "shares_within_0.3_eV_of_the_conduction_band_bottom_percent": {"Cr 3d": 72, "Sr 4d": 16, "H 1s": 3, "the rest": 9}, "shares_of_the_highest_filled_state_percent": {"Cr 3d": 98, "Sr 4d": 1}, "shares_of_the_lowest_empty_state_percent": {"Cr 3d": 70, "Sr 4d": 19, "H 1s": 1, "the rest": 11}}, "structure": {"cell": {"a": 7.493}, "sites": [["Na", "4a", 0, 0, 0], ["Sr", "4b", 0.5, 0.5, 0.5], ["Cr", "4c", 0.25, 0.25, 0.25], ["H", "24g", 0.0214, 0.25, 0.25]], "relaxed_in": "r²SCAN", "starting_structure": "a calculated one, made by putting other elements into a structure from the Materials Project or the Crystallography Open Database and relaxing it with the learned potential PET-OMat"}, "ground_state": {"method": "r²SCAN", "program": "our DFT code", "energy_above_hull_meV_per_atom": 0, "magnetic_order": "antiferromagnetic"}, "notes_on_the_results": {"notes": ["The remaining notes are on the crystal's structure and ground state.", "Without a U, the gap in r²SCAN of a compound with moments on an open d shell can be several times too narrow."]}, "run_times": {"this_property": ["Our DFT code, r²SCAN single point with density of states, 2 runs (18 atoms, 100 k-points, 968-point k-mesh for the density of states, spin-polarised): 22 to 24 s each on 16 vCPUs (Intel Xeon).", "Of these, the runs added for the analysis of the shells (methods run: r²SCAN) used 6.4 vCPU-minutes.", "Of these, the runs added for the analysis of the band edges (methods run: r²SCAN) used 5.9 vCPU-minutes.", "A calculation may also rest on runs that weren't added for it."]}}